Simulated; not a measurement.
{"property": "hyperfine couplings of a paramagnetic defect, as ESR and ENDOR would see them", "host": "rock-salt MgO", "formula": "MgO", "defect": "vanadium (V, which isn't a vacancy) on a site of Mg", "symbol": "V_Mg", "charge": 0, "spin_S": "3/2", "method": "Every coupling is calculated by DFT, and not measured, in the plane-wave PAW program VASP 6.6.1 (a patched build), with the tensors as in Szász, Hornos, Marsman and Gali (Phys. Rev. B 88, 075202). Each is under its method's name: the screened hybrid HSE06; DD-PBE0, an unscreened hybrid with a share of 1/ε∞ = 0.333 of exact exchange (with ε∞ from r²SCAN in our DFT code); the meta-GGA r²SCAN; or the GGA PBEsol. With less exact exchange a trapped carrier tends to spread further. The cell has 160 sites, on r²SCAN's lattice from our DFT code, with the Γ point alone, a cutoff of 405 eV and the PAW files Mg_pv, O and V_pv. The starting structure and the spin came from an earlier search over sites, shapes and spins, in r²SCAN and HSE06 in our DFT code. HSE06 relaxed it at that spin, aiming at forces under 0.05 eV/Å. Each method was then made self-consistent at that one structure and spin, from HSE06's orbitals. The contact term includes VASP's perturbative term for the core's polarisation at O and V, which VASP finds with a GGA's potential in every method. No zero-field splitting is given, since this method can't give one for spins on heavier atoms or on separate anions. The calculation is scalar-relativistic, with no spin–orbit coupling, and so has no g shift and no orbital term. It has no vibrations either. Nuclear spins, moments and abundances are from EasySpin's table, after Stone (IAEA INDC(NDS)-0658 and 0650). For V the quadrupole moment is from Stone's later table (INDC(NDS)-0833).", "lab_check": "For transition-metal guests' own nuclei, the method missed its check against 28 measured couplings: HSE06's median error in a coupling's size was 39%, with 8 within 30%. DD-PBE0's was 39%, r²SCAN's 51% and PBEsol's 48%. Even the 16 d³ and d⁵ ions of V to Fe, which have little orbital moment, were all too small in size in HSE06, by 30 to 57%. The 5 d⁷ and d⁸ ions of Co, Ni and Cu, whose orbital term is left out, were all too large, by 15 to 216%. For nuclei other than transition-metal guests' own, the method passed its check against 73 measured couplings of 45 centres: HSE06's median error in a coupling's size was 7%, with 65 within 30%. DD-PBE0's was 7%, r²SCAN's 10% and PBEsol's 19%. HSE06's median error in 16 measured quadrupole couplings' sizes was 8%, and 58 of 71 centres had the point group of their source's model. Signs weren't checked, and many of the measured values were read from abstracts or from others' tables. Another 8 measured centres have no finished calculation. This centre was among the measured ones, and HSE06's error in size was -41% for the coupling of V that it puts at 131 MHz.", "known_error": "In tests in HSE06 on a few centres, the largest coupling of the atom with the most spin changed by up to 7% in a cell twice as large (5 centres, in SiC, AlN, Si₃N₄ and HfO₂), by up to 3% with a higher cutoff and finer grids (9 centres), and by under 1% when relaxed further (10). In the first two of those tests, weaker couplings changed by up to 11% and 6%. All of those were at the Γ point. For five more centres in smaller cells of InGaZnO₄, In₂O₃ and ZnO, three of them at a mean-value point, the higher cutoff and finer grids changed none by over 4%. In narrower gaps the spin reaches further, and the errors are larger: for Se⁺ in Si, in PBEsol, 512 sites on a mesh changed the nearest Si's coupling by about 20%, and a weaker one by over a factor of two. Each PAW file was tested on a few small radicals or free ions, against all-electron X2C in PySCF in the same functional, with the coupling's operator by our own code. Each isotope below has VASP's error in a for the worst test with s-like spin, and for the worst with pure p or d spin, whose a comes from polarisation alone, where there was such a test. Those errors are percentages of the all-electron HSE06 value, and a positive one lies on the side away from zero. With p or d spin, much of r²SCAN's and PBEsol's difference from HSE06 in a is this error in the core's treatment, so b and the atoms' spins compare the functionals more fairly. The field gradients weren't tested in that way. Quadrupole couplings of B, Zn, Ga, Ge and In may be somewhat off. Searching 47 defects again, with three times the random moves, found a state that was over 0.1 eV lower at 5 of their 154 stable charges (3%), all in oxides.", "definitions": "Couplings are for H = S·A·I, with the state's whole spin S, and include the sign of the isotope's magnetic moment. The isotropic part a is the contact term. The axial part b is half of the dipolar principal value of largest size, so an axial tensor has a + 2b along its axis and a − b across it. At g = 2, 28.0 MHz splits a line by 1 mT. Vzz is the electric field gradient's principal value of largest size, and η is |Vxx − Vyy|/|Vzz|. In the methods other than HSE06, b and Vzz are from the principal values whose axes lie nearest to HSE06's. An atom's spin is the net spin, in electrons, of all the space that is nearer to it than to any other atom, so a vacancy's is shared among its neighbours. The parts by angular momentum are those within its PAW sphere, which misses much of a diffuse orbital and can take in some of a neighbour's. Places are in Å from the defect's middle. They and the axes are in the Cartesian frame of the primitive cell below. A small v is a vacancy.", "notes": ["Spin lies in the d shell of V. Except in high-spin d⁵ and octahedral d³, the missing orbital term can change its couplings by up to a factor of three, or even their sign."], "structure_in_HSE06": {"in_words": "One V lies on a 6-fold site of Mg, with 6 O at 2.14 Å.", "atoms_as_element_x_y_z_spin": ["V 0.00 0.00 0.00 2.67", "O 0.00 2.14 0.00 0.05", "O 0.00 0.00 2.14 0.05", "O 2.14 0.00 0.00 0.05", "O -2.14 0.00 0.00 0.05", "O 0.00 0.00 -2.14 0.05", "O 0.00 -2.14 0.00 0.05"]}, "spin_on_all_atoms_by_element": {"HSE06": {"Mg": 0.04, "O": 0.28, "V": 2.67}, "DD-PBE0": {"Mg": 0.04, "O": 0.27, "V": 2.69}, "r²SCAN": {"Mg": 0.04, "O": 0.3, "V": 2.65}, "PBEsol": {"Mg": 0.08, "O": 0.33, "V": 2.58}}, "isotopes": {"⁵¹V": {"I": "7/2", "γ/2π_MHz/T": 11.213, "Q_barn": -0.052, "natural_abundance_percent": 99.75, "tests_on_radicals": {"with pure d spin": {"all_electron_a_in_HSE06_MHz": -278, "VASP's_error_percent": {"HSE06": 1, "PBEsol": 5}}}}, "¹⁷O": {"I": "5/2", "γ/2π_MHz/T": -5.774, "Q_barn": -0.0256, "natural_abundance_percent": 0.038, "tests_on_radicals": {"with s-like spin": {"all_electron_a_in_HSE06_MHz": -275, "VASP's_error_percent": {"HSE06": 3, "r²SCAN": 15, "PBEsol": 6}}, "with pure p spin": {"all_electron_a_in_HSE06_MHz": -58.8, "VASP's_error_percent": {"HSE06": 5, "r²SCAN": 69, "PBEsol": 19}}, "VASP's_error_in_b_in_HSE06_percent": 2}}}, "about_the_shells": "No symmetry was imposed on the runs. The approximate point group has those of the crystal's operations that keep the nearby atoms within 0.07 Å (0.2 Å in a flexible network, if its bonds match), and the main spins and their couplings within 15%, in HSE06 or on a mesh if one was run. Spins and tensors are averaged over it, since the supercell and its k-point often have less symmetry than the defect. Where they split like nuclei by more than that, the group found is too low. A shell is the nuclei of one element that lie about as far from the defect's middle and whose principal values match within about 5% of the largest, by symmetry or by chance. Its values are their mean, and its place, neighbours and axis are those of one of them. Only the defect's own atoms, those with the most spin and the most strongly coupled are given, and none that lies nearly as close to the defect's image in the next cell. The values are for one frozen structure, whose spin can be gathered on fewer atoms than ESR finds. A real centre that hops or tunnels between like distortions shows their average, and one on another of the host's sites may differ.", "approximate_point_group": "Oh", "shells": [{"nucleus": "⁵¹V", "count": 1, "role": "the defect's own and the one with the most spin in HSE06", "place_Å": "0.00 0.00 0.00", "neighbours": "6 O at 2.14 Å", "spin_on_each_atom": {"HSE06": 2.673, "DD-PBE0": 2.688, "r²SCAN": 2.648, "PBEsol": 2.585}, "spin_in_its_sphere_in_HSE06": {"s": 0.015, "p": 0.017, "d": 2.593}, "isotropic_a_MHz": {"HSE06": -131, "DD-PBE0": -138, "PBEsol": -116}, "core's_part_of_a_in_HSE06_MHz": -225, "axial_b_MHz": {"HSE06": 0.0, "DD-PBE0": 0.0, "r²SCAN": 0.0, "PBEsol": 0.0}, "principal_values_in_HSE06_MHz": [-131, -131, -131], "quadrupole_coupling_eQVzz/h_MHz": {"HSE06": 0.0, "DD-PBE0": 0.0, "r²SCAN": 0.0, "PBEsol": 0.0}}, {"nucleus": "¹⁷O", "count": 6, "place_Å": "2.14 0.00 0.00", "from_the_nearest_atom_with_the_most_spin_Å": 2.14, "neighbours": "5 Mg at 2.08 to 2.11 Å and 1 V at 2.14 Å", "spin_on_each_atom": {"HSE06": 0.045, "DD-PBE0": 0.044, "r²SCAN": 0.049, "PBEsol": 0.052}, "spin_in_its_sphere_in_HSE06": {"s": -0.001, "p": 0.01}, "isotropic_a_MHz": {"HSE06": 1.2, "DD-PBE0": 1.12, "r²SCAN": -0.97, "PBEsol": 1.72}, "core's_part_of_a_in_HSE06_MHz": 0.73, "axial_b_MHz": {"HSE06": 0.96, "DD-PBE0": 0.89, "r²SCAN": 0.91, "PBEsol": 1.2}, "principal_values_in_HSE06_MHz": [3.12, 0.24, 0.24], "axis_of_b_in_HSE06": "1.00 0.00 0.00", "quadrupole_coupling_eQVzz/h_MHz": {"HSE06": -0.67, "DD-PBE0": -0.61, "r²SCAN": -0.7, "PBEsol": -0.91}, "η_in_HSE06": 0.0}], "agreement_between_methods": {"about": "Each is against HSE06. The overlap is 1 − Σ|s − s′|/Σ(|s| + |s′|) over all atoms, and is 1 where their spins are the same. The counts and the mean are over the shells above that have a principal value of 5 MHz or more in HSE06, and the mean is of the changes' sizes, in the principal value whose axis lies nearest to that of HSE06's largest.", "DD-PBE0": {"overlap_of_the_atoms'_spins": 1.0, "shells_with_the_same_sign_of_a": "1 of 1", "mean_change_in_the_largest_principal_value_percent": 5}, "r²SCAN": {"overlap_of_the_atoms'_spins": 0.99, "shells_with_the_same_sign_of_a": "1 of 1", "mean_change_in_the_largest_principal_value_percent": 22}, "PBEsol": {"overlap_of_the_atoms'_spins": 0.97, "shells_with_the_same_sign_of_a": "1 of 1", "mean_change_in_the_largest_principal_value_percent": 12}}, "host_crystal": {"space_group": "Fm-3m", "primitive_cell_Å": ["2.1019 -2.1019 0.0000", "-2.1019 0.0000 -2.1019", "2.1019 2.1019 0.0000"], "supercell_matrix": [[1, 4, 5], [-1, -2, 3], [3, -2, -1]], "nearest_image_Å": 12.6}, "run_times": ["a rough start in PBEsol or PBEsol+U, an HSE06 relaxation, and the couplings in HSE06 and then in the three other methods, in VASP (160 atoms): 3,968 s on 16 vCPUs (AMD EPYC)."]}